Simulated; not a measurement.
{"formula": "BaCrO4", "space_group": "Pnma", "property": "the elastic constants, and the bulk, shear and Young's moduli", "method": {"name": "small strains, starting from the crystal as relaxed in optB86b-vdW", "program": "VASP 6.6.1", "run_in": "optB86b-vdW", "as_run": ["VASP strained the relaxed crystal, in optB86b-vdW."], "in_general": "The cell is strained slightly along each independent direction, its atoms are relaxed, and the elastic constants are read from the stresses, in the ground state's own method and magnetic order. The moduli are Hill's means for a dense polycrystal at 0 K. They say how a perfect crystal gives at first, and nothing of when it yields or breaks. Our DFT code, VASP or ABINIT gives the forces and stresses, and our own scripts fit the constants to them. Outside our DFT code they also relax the atoms, and they correct VASP's stress for its cutoff."}, "notes": ["VASP strained the relaxed crystal, in optB86b-vdW."], "caution": "Some of these results are doubtful; see the notes after them.", "values": {"bulk_modulus_in_GPa": 55, "shear_modulus_in_GPa": 14, "Young's_modulus_in_GPa": 40}, "structure": {"cell": {"a": 9.074, "b": 5.511, "c": 7.303}, "sites": [["Ba", "4c", 0.1827, 0.25, 0.1572], ["Cr", "4c", 0.0594, 0.25, 0.6936], ["O", "4c", 0.1878, 0.25, 0.5347], ["O", "4c", 0.3917, 0.25, 0.8906], ["O", "8d", 0.0816, 0.0069, 0.8241]], "relaxed_in": "optB86b-vdW", "starting_structure": "a calculated one from the Materials Project"}, "notes_on_the_results": {"notes": ["Elastic constants in GPa (atoms relaxed under strains of about 1%, x along a and y in the plane of a and b): C₁₁ = 92.8, C₁₂ = 49.8, C₁₃ = 38.4, C₂₂ = 74.8, C₂₃ = 25.9, C₃₃ = 106, C₄₄ = 2.2, C₅₅ = 29.6, C₆₆ = 18.7.", "A polycrystal, by Hill's mean: bulk modulus 55.0 GPa, shear modulus 14.4 GPa, Young's modulus 39.7 GPa, Poisson's ratio 0.38. The crystal is so anisotropic that the mean is only a rough guide, since Reuss's and Voigt's bounds put the shear modulus between 8.0 and 20.8 GPa."]}, "run_times": {"this_calculation": ["The learned potential PET-OMat, finite-difference Hessian to precondition DFT's relaxation, 7 runs (24 atoms): 11 to 12 s each on 4 vCPUs (AMD EPYC), summing to 80 s.", "VASP, optB86b-vdW relaxation in a fixed cell for the elastic constants, 7 runs (24 atoms, 48 k-points): from 3.3 min (2 steps) to 13 min (4 steps) on 32 vCPUs, summing to 58 min.", "Together these used 31 vCPU-hours."]}}